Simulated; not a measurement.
{"film": "amorphous In–Ga–Zn oxide (In:Ga:Zn = 1:2:1)", "defect": "one H in an oxygen vacancy", "method": "Plane-wave PAW DFT in VASP 6.6.1, with the potentials In_d, Ga_d_GW, Zn, O and H, at 450 eV, in a periodic amorphous cell of about 72 metal atoms, made self-consistent at the one k-point (¼, ¼, ¼). Each run begins with a rough one in PBEsol, which in a charged cell gives a BRMIX warning, as it starts from neutral atoms. Every run is a single point at a structure that r²SCAN relaxed in our DFT code, in a cell that a learned potential had quenched. A defect's structure is a minimum from a search about one site. It needn't be the lowest there, nor its charge the stable one. The cell has one defect for about 100 O, and a uniform background cancels any charge. Its O are matched to the perfect film's by the least movement, which also names any vacant site, and a distance from the defect is from the nearest of that site and its H. r²SCAN and LAK are meta-GGAs, and HSE06 is a screened hybrid. A quadrupole coupling, as NMR sees it, is C_Q = eQV_zz/h, where V_zz is the largest principal value in size of the electric field gradient at the nucleus, with the atoms at rest and no spin. η is that tensor's asymmetry, from 0 to 1, and near 1 the sign of C_Q means little. Q is 2.85783 for ²H, −25.58 for ¹⁷O, 772 for ¹¹⁵In, 107 for ⁷¹Ga and 122 for ⁶⁷Zn, in mb (Pyykkö, Mol. Phys. 116, 1328, 2018), the last good to 8%. The cores are frozen, so their polarisation is left out. The atoms described are any H, any hydroxyl's O, the nearest metal to any H on metal and, where electrons are trapped, the nearby metal or pair of metals whose spheres gain most s electrons in r²SCAN. Beside an H, those must also match the metals that hold the electrons in our DFT code. If that leaves no O or no metal, the most changed one is added, which is that within 4 Å whose 1s level the defect moves most, up or down. In, Ga and Zn count as bonded to O within 2.65, 2.35 and 2.5 Å, and to H within 2.45, 2.2 and 2.25, and H to O within 1.3.", "film's_making": "The film is modelled by 8 cubic, periodic and stoichiometric cells of 171 atoms, with no surface and no hydrogen of their own. A learned potential cooled each from a melt, at 10 K/ps from 1,900 to 700 K, at no pressure. r²SCAN relaxed the cells to zero pressure, though a cube keeps a shear stress of about 1 GPa, and aged them: it put a vacancy (neutral, and +2) or a proton at each O, or a hydride beside each metal atom, relaxed, undid that and relaxed again, and kept any form that was over 0.04 eV lower with no O–O or metal–metal bond. A wider search can still find lower ones. A sputtered or ALD film isn't made so, and its structure may differ.", "known_errors": "Against PySCF's r²SCAN with all electrons in 11 small molecules, the gradients at In, Ga and Zn were on average 10 to 12% too small with the usual potentials, and 2 to 4% with semicore ones, which free the next s and p shells. With either they were about 4% too small at O, and 3% too large at H. In four cells of amorphous InGaZnO₄, semicore potentials raised In's by 10%, Ga's by 9% and Zn's by 4%. No value here is corrected for that. In five defects' cells with the usual potentials, a cutoff of 600 eV or four k-points moved an element's in r²SCAN by under 1% on average. No larger cell was tried, and no second code has repeated a film.", "lab_check": "Against seven measured couplings of Zn, Ga and O in crystalline oxides and hydroxides, r²SCAN's median miss was 20%, which misses our bar of 15%, LAK's 20% and HSE06's 18%. r²SCAN's were 20 to 26% too small at three Ga, 43% at the one Zn, and up to 17% too large at three O. With semicore potentials, which we tried afterwards, its median miss was 18%. We found none at In or H, or in a film.", "series": "Quadrupole couplings: single H atoms in oxygen vacancies in amorphous In–Ga–Zn oxide (In:Ga:Zn = 1:2:1)", "cell": {"name": "cell 7, site 89", "atoms_with_no_defect": "In18 Ga36 Zn18 O99", "side_Å": 12.81, "film's_density_g/cm³": 5.66}, "charge": "+1", "hydrogen_is": "H on metal", "metals_about_the_vacant_site_in_the_perfect_film": "In2Ga", "atoms_within_4_Å_of_the_defect_or_described_below,_by_their_numbers_in_this_cell,_xyz_in_Å": "the vacant site: -0.19 -0.10 -0.09; H 170: 0.00 0.00 0.00; Ga 28: 1.52 0.57 0.21; In 12: -2.06 0.64 0.95; In 16: -0.27 -1.45 -1.97; O 164: 0.11 -2.78 -0.27; O 159: 1.26 1.91 1.54; O 91: -2.32 -1.55 1.04; O 146: 1.98 1.85 -1.04; Zn 54: -0.75 -2.52 1.58; O 89: -0.34 0.51 -3.04; O 74: -2.47 -1.35 -1.68; O 109: 1.88 -1.12 -2.13; O 130: 2.94 -0.50 0.68; O 169: -2.70 1.64 -0.80; O 167: -1.36 1.41 2.68; O 95: 1.05 -2.43 2.17; In 6: -1.84 1.95 -2.71; Ga 29: -3.16 -2.52 -0.39; Zn 64: 3.46 -1.37 -0.99; Zn 63: 1.74 1.23 3.28; Zn 69: 2.33 3.14 0.42; O 119: -1.24 3.69 0.79; Ga 51: 1.79 -3.46 0.86", "nuclei": [{"nucleus": "²H of atom 170", "is": "an H on metal", "neighbours_(and_how_many_O_each_metal_has)": "Ga at 1.64 Å (3 O), In at 2.35 Å (4 O); nearest O at 2.76 and 2.80 Å", "C_Q_MHz": {"r²SCAN": 0.059, "LAK": 0.062, "HSE06": 0.061}, "η": {"r²SCAN": 0.29, "LAK": 0.29, "HSE06": 0.3}}, {"nucleus": "¹⁷O of atom 169", "is": "the most changed O within 4 Å", "neighbours_(and_how_many_O_each_metal_has)": "Ga at 1.85 Å (4 O), In at 2.12 Å (5 O), In at 2.12 Å (4 O)", "from_the_defect_Å": 3.14, "in_the_perfect_film": "Ga at 1.83 Å (4 O), In at 2.10 Å (5 O), In at 2.16 Å (5 O)", "moved_from_there_Å": 0.07, "in_the_perfect_film_in_r²SCAN": {"C_Q_MHz": 5.54, "η": 0.21}, "C_Q_MHz": {"r²SCAN": 6.33, "LAK": 5.96, "HSE06": 6.55}, "η": {"r²SCAN": 0.13, "LAK": 0.18, "HSE06": 0.11}}, {"nucleus": "⁷¹Ga of atom 28", "is": "the nearest metal to an H on metal", "neighbours": "O at 1.84, 1.85 and 1.91 Å; H at 1.64 Å; nearest metal Zn at 2.71 Å", "from_the_defect_Å": 1.64, "in_the_perfect_film": "O at 1.82, 1.85, 1.86 and 1.93 Å; nearest metal Zn at 2.68 Å", "moved_from_there_Å": 0.05, "in_the_perfect_film_in_r²SCAN": {"C_Q_MHz": 19.5, "η": 0.74}, "C_Q_MHz": {"r²SCAN": 15.8, "LAK": 15.8, "HSE06": 16.1}, "η": {"r²SCAN": 0.54, "LAK": 0.54, "HSE06": 0.56}}], "other_atoms_within_4_Å": {"columns": "the atom (and its neighbours), its distance from the defect in Å, C_Q in MHz in the perfect film in r²SCAN, the same here in r²SCAN, LAK and HSE06, and η here in r²SCAN", "rows": ["In 12 (4 O and 1 H, was 5 O) 2.26 233 -275 -273 -296 0.25", "In 16 (5 O, was 6 O) 2.31 -142 88 87 93 0.32", "O 164 (In2GaZn) 2.70 -2.67 -3.74 -3.59 -3.87 0.56", "O 159 (InGaZn2) 2.76 3.47 3.73 3.54 3.86 0.25", "O 91 (InGaZn2) 2.81 -3.42 3.96 3.86 4.06 0.79", "O 146 (Ga2Zn) 2.90 -4.90 -4.84 -4.60 -5.03 0.66", "Zn 54 (4 O) 2.99 -27.3 -23.1 -23.3 -24.0 0.43", "O 89 (In2Ga) 3.01 6.15 6.43 5.98 6.69 0.37", "O 74 (InGa2) 3.04 5.66 5.77 5.42 5.98 0.61", "O 109 (InGaZn) 3.05 5.23 5.48 5.17 5.65 0.17", "O 130 (InGaZn) 3.06 5.18 5.20 4.87 5.41 0.78", "O 167 (In2Zn) 3.32 -3.75 -4.87 -4.57 -5.08 0.46", "O 95 (Ga2Zn) 3.42 4.75 4.74 4.37 4.95 0.63", "In 6 (5 O) 3.71 -162 -180 -178 -188 0.35", "Ga 29 (4 O) 3.84 9.0 11.5 11.6 12.0 0.59", "Zn 64 (4 O) 3.85 17.2 18.0 18.5 18.7 0.77", "Zn 63 (4 O) 3.91 -15.2 -14.3 -14.4 -14.9 0.83", "Zn 69 (4 O) 3.94 10.3 13.1 13.6 13.4 0.44", "O 119 (InGaZn) 3.97 4.54 4.37 4.15 4.51 0.35", "Ga 51 (5 O) 3.99 -13.9 -18.4 -18.5 -19.2 0.30"]}, "run_times": ["r²SCAN ground state, with core levels and field gradients, in VASP, 2 runs (171 atoms): 631 to 662 s each on 16 vCPUs (AMD EPYC, Intel Xeon).", "LAK ground state, with core levels and field gradients, in VASP (171 atoms): 540 s on 16 vCPUs (AMD EPYC).", "HSE06 ground state, with core levels and field gradients, in VASP (171 atoms): 4,450 s on 16 vCPUs (AMD EPYC)."]}